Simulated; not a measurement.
{"formula": "K2MoF5", "space_group": "C2/c", "property": "relaxed structure and formation energy", "method": {"name": "r²SCAN+U (U = 2.7 eV on Mo)", "program": "dft", "known_error": "On oxides and halides with a U in our tests, it missed measured formation enthalpies by 0.03 eV per atom and volumes by 1% on average. Its competing phases and elements may have used any of our builds. Put on one zero, their energies agreed within 0.13 meV per atom in nine of ten, but about one magnetic run in fifty ended in another state."}, "notes": ["The hull is built from a list of measured and predicted phases of these elements, in the same method. Most of those were relaxed by a learned potential and then loosely by DFT, which in a few left the potential's cell as it was.", "The energies of the metals with a U, and of O₂, F₂ and Cl₂, each have a shift that is fitted to measured formation enthalpies.", "In our tests on fluorides of Cr and Co, the method favoured the metal's higher valence by about 0.2 eV per metal atom, which bears on the energy above the hull.", "A label such as F1 counts that element's sites, in the structure's order.", "The formation energy is relative to bcc K, Mo's fitted energy and F₂'s fitted energy.", "The gap in r²SCAN+U may be too narrow, but a U on Mo or W can also open a gap in a crystal that is really a metal.", "r²SCAN+U can choose the wrong magnetic order, or give one to a crystal that really has none."], "caution": "Some of these results are doubtful; see the notes after them.", "values": {"formation_energy_eV_per_atom": -2.974, "energy_above_hull_meV_per_atom": 0, "band_gap_eV": 4.1, "gap_is_direct": false, "least_direct_gap_eV": 4.15, "density_g_per_cm3": 3.18, "volume_Å3_per_atom": 17.57, "magnetic_order": "antiferromagnetic", "kind_of_order_is_decided_in_this_method": true, "net_moment_μB_per_formula_unit": 0.0, "dimensions_of_bonding": 3, "is_polar": false, "nearest_neighbours_Å": {"Mo–F": 2.05, "K–F": 2.58}, "neighbours": {"K": "7 F at 2.58 to 3.00 Å", "Mo": "6 F (2 at 2.05, 2 at 2.06 and 2 at 2.11 Å) [MoF₆ octahedron, angles 84 to 96°]", "F1": "2 Mo at 2.11 Å (147° apart) and 2 K at 3.00 Å", "F2": "1 Mo at 2.06 Å and 3 K (1 at 2.58, 1 at 2.65 and 1 at 2.69 Å)", "F3": "1 Mo at 2.05 Å and 3 K (1 at 2.61, 1 at 2.72 and 1 at 2.74 Å)"}, "shortest_distances_of_other_pairs_Å": {"K–Mo": 3.79, "K–K": 3.81}, "lowest_mixture_of_other_formulas": [{"formula": "K3MoF6", "space_group": "P2_1/c", "share_of_atoms": 0.625, "formation_energy_eV_per_atom": -3.003, "structure_is_from": "our own calculations"}, {"formula": "KMoF4", "space_group": "Cmcm", "share_of_atoms": 0.375, "formation_energy_eV_per_atom": -2.921, "structure_is_from": "our own calculations"}], "energy_above_that_mixture_meV_per_atom": -2}, "structure": {"cell": {"a": 12.22, "b": 6.037, "c": 8.068, "beta": 109.14}, "sites": [["K", "8f", 0.1724, 0.4723, 0.3365], ["Mo", "4a", 0, 0, 0], ["F", "4e", 0, 0.1, 0.25], ["F", "8f", 0.1269, 0.2369, 0.5891], ["F", "8f", 0.1317, 0.2253, 0.0403]], "relaxed_in": "r²SCAN+U (U = 2.7 eV on Mo)", "before_relaxation": {"source": "a calculated one from the Alexandria database", "space_group": "C2/c", "cell": {"a": 12.514, "b": 6.146, "c": 8.251, "beta": 109.32}, "sites": [["K", "8f", 0.1736, 0.4775, 0.3371], ["Mo", "4a", 0, 0, 0], ["F", "4e", 0, 0.0919, 0.25], ["F", "8f", 0.1282, 0.2343, 0.5883], ["F", "8f", 0.1295, 0.2296, 0.0408]]}}, "notes_on_the_results": {"notes": ["DFT reaches this structure both by itself and after a learned potential has taken the relaxation's first steps. No distortion of lower symmetry was looked for, except any that an order of spins or orbitals brings, so the crystal may be unstable against one.", "Through its 6 F, Mo shares corners with 2 Mo (Mo–F–Mo 147°). That count leaves out K.", "Another structure of this formula, one from Alexandria in space group Immm, lies 4 meV per atom above the crystal, which counts as a tie, and its volume is about 2% larger.", "In rougher runs, whose k-points may differ, another magnetic order lies only 2.5 meV per Mo above the one that is given, and has a gap in r²SCAN+U that is about 0.3 eV narrower.", "Occupations of the d shells' natural orbitals, out of 1 for each spin, with U = 2.7 eV on Mo: Mo, majority 0.98 × 3, 0.24, 0.21 and minority 0.21, 0.19, 0.10, 0.09, 0.08.", "The band gap is indirect, from the zone-boundary point k = (0.5, 0.5, −0.5) to Γ. The least direct gap lies at Γ. Here k is in the reciprocal axes of the conventional cell."]}, "run_times": {"relaxation_and_ground_state": ["The learned potential PET-MAD, first guess at the structure, which DFT may not use (16 atoms): 13 s on 4 vCPUs (Intel Xeon).", "r²SCAN+U single point, 16 runs: from 7 s (16 atoms, 30 k-points, spin-polarised, light settings) to 83 s (16 atoms, 144 k-points, spin-polarised) on 4 vCPUs, summing to 5.7 min.", "r²SCAN+U relaxation, 2 runs (16 atoms, spin-polarised): 22 s (30 k-points, 5 steps) and 43 s (36 k-points, 7 steps) on 4 vCPUs.", "r²SCAN+U single point with band energies, 2 runs (16 atoms, 144 k-points, spin-polarised): 2.5 min (bands at 151 k-points) and 3.0 min (bands at 51 k-points) on 4 vCPUs.", "Together these used 50 vCPU-minutes."]}}